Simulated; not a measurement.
{"formula": "LaRhSn2", "space_group": "Cmcm", "property": "dilute substitutional solute", "of": {"solute": "Mn"}, "method": {"name": "r²SCAN supercell, relaxed in a fixed cell and corrected for its strain", "program": "dft", "known_error": "In pure non-magnetic metals, plain r²SCAN missed 22 measured heats of solution by 0.13 eV on average and up to 0.5, 32 changes of volume by 0.6 Å³ and up to 3.8, with transition metals' the worst, and 18 bindings with a vacancy by 0.07 eV and up to 0.2, and all three heats at saturation were 0.3 to 0.7 eV too high; no compound was checked."}, "notes": ["One atom of Mn took the place of one of Rh or Sn or La in a supercell of 48 atoms that repeats every 10.3 Å, and the atoms were relaxed in the fixed cell. Each of four unlike sites was calculated.", "An element's sites are numbered in the order in which the structure lists them.", "The values leave out spin–orbit coupling."], "values": {"replaces": "Rh", "heat_of_solution_from_its_element_eV": 0.38, "chemical_potential_of_the_replaced_atom_for_that_heat_from_its_element_eV": -1.02, "heat_of_solution_at_saturation_eV": 0.48, "change_of_volume_Å3_per_solute_atom": 4.5, "solute_moment_μB": 3.7}, "structure": {"cell": {"a": 4.576, "b": 18.861, "c": 4.618}, "sites": [["La", "4c", 0, 0.112, 0.25], ["Rh", "4c", 0, 0.3205, 0.25], ["Sn", "4c", 0, 0.4556, 0.25], ["Sn", "4c", 0, 0.7492, 0.25]], "relaxed_in": "r²SCAN", "starting_structure": "a calculated one from the Materials Project"}, "ground_state": {"method": "r²SCAN", "program": "dft", "energy_above_hull_meV_per_atom": 0, "magnetic_order": "none"}, "notes_on_the_results": {"notes": ["Its heat of solution on Rh is 0.38 eV, counted from antiferromagnetic δ-Mn (space group Im-3m, lower in r²SCAN than its usual form). That is for the growth of the host that favours the solute most, with a chemical potential, counted from the element at 0 K, of −1.02 eV for Rh, in equilibrium with solid La₂RhSn₄ (structure by analogy). The heat would be 0.39 eV on Sn2, 0.58 eV on Sn1 and 1.80 eV on La, in the growth that favours each. So those differences needn't be site preferences. The Mn prefers the site of Rh to that of Sn2 by 0.39 eV where the host is grown poorest in Rh, the site of Sn2 to that of Rh by 0.04 eV where it is poorest in Sn, and the site of Rh to that of Sn2 by 0.23 eV where it is poorest in La. At saturation the heat on Rh is 0.48 eV, with chemical potentials, counted from the elements at 0 K, of −0.10 eV for Mn and −1.02 eV for Rh, in equilibrium with solid La₂RhSn₄ (structure by analogy) and solid Mn₃Rh from the Materials Project. That heat depends on how stable solid La₂RhSn₄ really is, for which only a predicted structure was used. The higher the heat at saturation, the less dissolves.", "With the Mn on Rh, relaxing moves the nearest atoms: 5 Sn by 0.05 Å outwards on average. The Mn stays on the site, and as nearest neighbours has 5 Sn at 2.60 to 2.71 Å. By the cell's stress and the host's bulk modulus, each atom of Mn would swell the crystal by 4.5 Å³, or 18% of a mean atom's volume. The Mn has a moment of 3.68 μB. A real solute's may fluctuate or be screened, which this calculation can't show, and its size and heat depend on it. The cell has a net moment of 3.76 μB, along the solute's.", "On Sn2 the Mn would change the volume by −5.9 Å³, has a moment of 3.95 μB, and has 4 Rh at 2.61 Å. On Sn1 it would change the volume by −6.3 Å³, has a moment of 3.97 μB, and has 1 Rh at 2.43 Å and 2 Sn at 2.73 Å. On La it would change the volume by −8.5 Å³, ends 0.89 Å off the site, has a moment of 4.36 μB, and has 4 Sn at 2.95 Å and 5 Rh at 2.98 to 3.23 Å.", "No site between the atoms was calculated. Each cell was relaxed again after the Mn had been pushed 0.3 Å off its place, so that no symmetry could hold it. That gained no more than 0.02 eV. A lower form may still have been missed. Zero-point motion and the entropy of vibrations are left out."]}, "run_times": {"this_property": ["Choice of a supercell: 3 s on 16 vCPUs (AMD EPYC).", "r²SCAN single point, 11 runs: from 29 s (8 atoms, 720 k-points) to 6.3 min (48 atoms, 120 k-points, spin-polarised) on 16 vCPUs (AMD EPYC), summing to 28 min.", "r²SCAN relaxation in a fixed cell, 16 runs (48 atoms, 18 k-points): from 43 s (4 steps) to 4.4 min (spin-polarised, 8 steps) on 16 vCPUs (AMD EPYC), summing to 33 min.", "Together these used 16 vCPU-hours.", "Its runs, timed or not, include those on the perfect crystal, but not any shared ones behind its elements' energies and its competing phases."]}}